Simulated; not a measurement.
{"series": "PCH3* → CH3* + P*, on the clean faces of conductors", "what_changes": "the face", "about": "These values are gathered from the members' own records, and the series may have further members that aren't given here. A pair of members is compared in the methods that have both. The methods disagree on it if two put it in opposite orders, each by more than any stated margin, and it's otherwise too close to tell if one is within that margin. Signs are counted likewise. A percentage is null where the mean size is within the margin. Agreement between methods doesn't show that they're right.", "quantities": [{"quantity": "the reaction's energy, in eV", "methods_and_checks": ["Plane-wave PAW DFT. rev-vdW-DF2 made the structures and vibrations, from starts that learned potentials proposed, and r²SCAN+rVV10, optB88-vdW and RPBE are single points on those structures. optB88-vdW is close kin to rev-vdW-DF2, so their agreement shows little, and RPBE has no dispersion, so it binds large fragments too weakly. A star marks what is adsorbed. Each fragment is alone in its cell on a clean face, where a film that grows is crowded and rough. Energies are electronic, with no zero-point energy unless they say so. Against 9 binding energies of H, O and small molecules on Ru, Rh and Ir, derived from measurements, the mean absolute error was 0.33 eV (29% of the mean size) in rev-vdW-DF2, 0.49 (43%) in r²SCAN+rVV10, 0.33 (29%) in optB88-vdW and 0.29 (25%) in RPBE. In rev-vdW-DF2, all of them were too strong. RPBE's error is mostly that of NH₃ and two alkanes, which it binds too weakly or not at all. In rev-vdW-DF2, 7 differences between them of over 0.2 eV (0.61 on average) were 25% off, and 100% had the right sign. So rev-vdW-DF2 missed our pass mark (0.2 eV and 25%, with differences under 50% off and 85% right in sign). Trends between faces are barely tested. No measured case had a halogen, a precursor or a large ligand, or was on Mo or a compound."], "members": [{"member": "Cu(111)", "rev-vdW-DF2": 0.66, "r²SCAN+rVV10": 0.55, "optB88-vdW": 0.67, "RPBE": 0.9}, {"member": "η₂-CuAl(001)", "rev-vdW-DF2": -0.65, "r²SCAN+rVV10": -0.67, "optB88-vdW": -0.7, "RPBE": -0.57}, {"member": "θ-CuAl₂(001)", "rev-vdW-DF2": -0.45, "r²SCAN+rVV10": -0.37, "optB88-vdW": -0.54, "RPBE": -0.48}, {"member": "θ-CuAl₂(101)", "rev-vdW-DF2": -0.15, "r²SCAN+rVV10": -0.17, "optB88-vdW": -0.13, "RPBE": -0.04}], "agreement": {"margin": 0.05, "all methods but RPBE": {"on_each_member's_sign": {"agree": 4, "disagree": 0}, "on_each_pair's_order": {"agree": 6, "disagree": 0}}, "all methods": {"on_each_member's_sign": {"agree": 3, "disagree": 0, "too_close_to_tell": 1}, "on_each_pair's_order": {"agree": 6, "disagree": 0}}, "r²SCAN+rVV10 against rev-vdW-DF2": {"on_each_member's_sign": {"agree": 4, "disagree": 0}, "on_each_pair's_order": {"agree": 6, "disagree": 0}, "mean_difference": -0.0175, "mean_absolute_difference_as_percent_of_the_mean_size": 12.0, "mean_absolute_difference_in_changes_between_members_as_percent_of_their_mean_size": 13.5}, "optB88-vdW against rev-vdW-DF2": {"on_each_member's_sign": {"agree": 4, "disagree": 0}, "on_each_pair's_order": {"agree": 6, "disagree": 0}, "mean_difference": -0.0275, "mean_absolute_difference_as_percent_of_the_mean_size": 8.9, "mean_absolute_difference_in_changes_between_members_as_percent_of_their_mean_size": 9.2}, "RPBE against rev-vdW-DF2": {"on_each_member's_sign": {"agree": 3, "disagree": 0, "too_close_to_tell": 1}, "on_each_pair's_order": {"agree": 6, "disagree": 0}, "mean_difference": 0.1, "mean_absolute_difference_as_percent_of_the_mean_size": 24.1, "mean_absolute_difference_in_changes_between_members_as_percent_of_their_mean_size": 19.9}}}, {"quantity": "the barrier, as the rise from the reactants to the highest of them, the top and the products, in eV", "methods_and_checks": ["Plane-wave PAW DFT. rev-vdW-DF2 made the structures and vibrations, from starts that learned potentials proposed, and r²SCAN+rVV10, optB88-vdW and RPBE are single points on those structures. optB88-vdW is close kin to rev-vdW-DF2, so their agreement shows little, and RPBE has no dispersion, so it binds large fragments too weakly. A star marks what is adsorbed. Each fragment is alone in its cell on a clean face, where a film that grows is crowded and rough. Energies are electronic, with no zero-point energy unless they say so. Against 15 barriers of small molecules on Ru, Rh, Ir and NiAl, derived from measurements (three are those of functionals that match molecular beams, one of them RPBE), the mean absolute error was 0.41 eV (46% of the mean size) in rev-vdW-DF2, 0.50 (55%) in r²SCAN+rVV10, 0.35 (39%) in optB88-vdW and 0.16 (18%) in RPBE. On average rev-vdW-DF2 put the 7 from the gas 0.56 eV (77%) too low, the 5 splittings on the surface 0.29 eV (31%) too low and the 3 recombinations 0.28 eV (22%) too high. In rev-vdW-DF2, 29 differences between them of over 0.2 eV (0.87 on average) were 58% off, and 86% had the right sign. So rev-vdW-DF2 missed our pass mark (0.2 eV and 25%, with differences under 50% off and 85% right in sign). RPBE met it. Trends between faces are barely tested. No measured case had a halogen, a precursor or a large ligand, or was on Mo or a silicide."], "members": [{"member": "Cu(111)", "rev-vdW-DF2": 1.27, "r²SCAN+rVV10": 1.37, "optB88-vdW": 1.24, "RPBE": 1.42}, {"member": "η₂-CuAl(001)", "rev-vdW-DF2": 1.07, "r²SCAN+rVV10": 1.14, "optB88-vdW": 1.11, "RPBE": 1.23}, {"member": "θ-CuAl₂(001)", "rev-vdW-DF2": 1.14, "r²SCAN+rVV10": 1.25, "optB88-vdW": 1.15, "RPBE": 1.26}, {"member": "θ-CuAl₂(101)", "rev-vdW-DF2": 1.11, "r²SCAN+rVV10": 1.28, "optB88-vdW": 1.15, "RPBE": 1.26}], "agreement": {"margin": 0.05, "all methods but RPBE": {"on_each_member's_sign": {"agree": 4, "disagree": 0}, "on_each_pair's_order": {"agree": 3, "disagree": 0, "too_close_to_tell": 3}}, "all methods": {"on_each_member's_sign": {"agree": 4, "disagree": 0}, "on_each_pair's_order": {"agree": 3, "disagree": 0, "too_close_to_tell": 3}}, "r²SCAN+rVV10 against rev-vdW-DF2": {"on_each_member's_sign": {"agree": 4, "disagree": 0}, "on_each_pair's_order": {"agree": 4, "disagree": 0, "too_close_to_tell": 2}, "mean_difference": 0.112, "mean_absolute_difference_as_percent_of_the_mean_size": 9.8, "mean_absolute_difference_in_changes_between_members_as_percent_of_their_mean_size": 49.2}, "optB88-vdW against rev-vdW-DF2": {"on_each_member's_sign": {"agree": 4, "disagree": 0}, "on_each_pair's_order": {"agree": 3, "disagree": 0, "too_close_to_tell": 3}, "mean_difference": 0.015, "mean_absolute_difference_as_percent_of_the_mean_size": 2.6, "mean_absolute_difference_in_changes_between_members_as_percent_of_their_mean_size": 38.1}, "RPBE against rev-vdW-DF2": {"on_each_member's_sign": {"agree": 4, "disagree": 0}, "on_each_pair's_order": {"agree": 3, "disagree": 0, "too_close_to_tell": 3}, "mean_difference": 0.145, "mean_absolute_difference_as_percent_of_the_mean_size": 12.6, "mean_absolute_difference_in_changes_between_members_as_percent_of_their_mean_size": 19.0}}}]}